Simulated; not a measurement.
{"formula": "HfO2", "space_group": "Pbca", "property": "point defect", "of": {"defect": "Hf vacancy"}, "method": {"name": "HSE06 supercell at one k-point, with the atoms relaxed from where r²SCAN left them after a search in PBEsol, and corrected for its size, with r²SCAN's changes of energy in a larger supercell of 192 atoms", "program": "VASP 6.6.1, with our DFT code for the band gap and the permittivities, and pydefect 0.10.1 for the correction", "known_error": "This sort of defect wasn't checked systematically, but donors' levels deeper than 0.1 eV were 0.3 eV from measured ones on average, and anion vacancies' 0.5 eV; it binds localised holes less deeply than our study in r²SCAN, by up to 2 eV in the widest gaps; those tests had no larger supercell and no relaxation in the hybrid."}, "notes": ["Charges from +4 to −4 were calculated, in a supercell of 96 atoms whose images lie 10.5 Å apart. There, at one mean-value k-point, away from Γ, VASP relaxed 99 defect structures with PBEsol, and then, with r²SCAN, the best at each charge that the defect held. A relaxation stops, often at its first step in the second functional, once it is predicted to gain under 4 meV more in the first or 8 meV in the second, and that gain is counted. One that runs out of steps may have up to 50 meV left. The size correction (after Kumagai and Oba) uses a static permittivity of 19 to 23 by axis.", "At a charge of −2 or above, the vacancy's holes can bond the anions around it in many ways. So further starting structures brought those anions together, or moved one towards the empty site. The most promising new structures, if any, were also relaxed in r²SCAN, and count where it finds them clearly lower. A still lower one isn't ruled out.", "Only the nearest neighbours are listed, so longer bonds may be left out.", "The remaining notes are on the crystal's structure and ground state.", "The measured crystal that matches it was made under high pressure, and may be only metastable at normal pressure.", "A real form can lie above another if it is made at high pressure or temperature. DFT can also misrank two forms, as r²SCAN puts rutile above anatase, and hcp Co above bcc.", "The gap in r²SCAN is typically 20 to 30% too narrow, by our tests."], "caution": "Some of these results are doubtful; see the notes after them.", "values": {"host_band_gap_eV": 5.97, "stable_charges": null, "transition_levels": [{"charges": "+3/0", "above_valence_band_eV": 1.11, "below_conduction_band_eV": 4.86}, {"charges": "0/-1", "above_valence_band_eV": 1.58, "below_conduction_band_eV": 4.39}, {"charges": "-1/-2", "above_valence_band_eV": null, "below_conduction_band_eV": null}, {"charges": "-2/-4", "above_valence_band_eV": null, "below_conduction_band_eV": null}]}, "structure": {"cell": {"a": 5.063, "b": 10.012, "c": 5.23}, "sites": [["Hf", "8c", 0.2453, 0.1155, 0.0351], ["O", "8c", 0.0023, 0.0229, 0.7385], ["O", "8c", 0.1275, 0.7102, 0.3742]], "relaxed_in": "r²SCAN", "starting_structure": "a measured one from the Crystallography Open Database"}, "ground_state": {"method": "r²SCAN", "program": "our DFT code", "energy_above_hull_meV_per_atom": 15, "magnetic_order": "none"}, "notes_on_the_results": {"notes": ["VASP then relaxed the perfect cell and ten of the defect's structures in HSE06, on the same lattice. The perfect cell's atoms moved by up to 0.01 Å, which gained 0.01 eV, and the defect's structures were given the same moves beforehand. The valence-band top is the perfect cell's highest level, moved by r²SCAN's step from its k-point to the true top, and the gap of 6.0 eV is HSE06's by our DFT code. These values leave out spin–orbit coupling, which hardly changes the ground state's gap.", "The study in r²SCAN has these doubts. The closed shell at a charge of −2 came out unstable beside a stable open one, from whose structure it wasn't started. So a lower form or spin of it may have been missed, and its energy and levels aren't settled. By this method a hole also traps itself in the perfect crystal, by 0.63 eV, so no more than the rest of its depth binds it to the defect. The hybrid started only from its structures, so a level beside a charge of −2 isn't settled here either.", "With r²SCAN, VASP also relaxed the states that are stable or nearly so in a larger supercell, of 192 atoms whose images lie 14.2 Å apart, and corrected them likewise. That changed their energies by +0.18 eV at +4, +0.23 eV at +3, +0.03 eV at +2, +0.14 eV at +1, +0.06 eV at 0, 0.00 eV at −1, +0.01 eV at −2, +0.01 eV at −3 and −0.04 eV at −4. HSE06 wasn't run in that cell, and its energies at those charges are given the same changes.", "As the Fermi level rises through the gap, the defect's charge seems to go from +3 to 0, then −1, then −2, then −4. (+3/0) lies 1.11 eV above the valence-band top and 4.86 eV below the conduction-band bottom. It takes more than one electron at once (negative U), and there the charge +2 lies 0.02 eV higher and +1 lies 0.11 eV higher. (0/−1) lies 1.58 eV above the valence-band top and 4.39 eV below the conduction-band bottom. (−1/−2) isn't settled, and came out 2.00 eV above the valence-band top and 3.97 eV below the conduction-band bottom. (−2/−4) isn't settled, and came out 2.02 eV above the valence-band top and 3.95 eV below the conduction-band bottom. It takes more than one electron at once, but there the charge −3 lies 0.10 eV higher, so near that a negative U isn't shown.", "Counting from the valence-band top, the study from r²SCAN's energies, in the same gap, has (+3/+1) at 0.97 eV; (+1/0) at 1.08 eV; (0/−1) at 1.41 eV; (−1/−3) unsettled at 1.79 eV; (−3/−4) at 2.10 eV. That study's energy at a charge of −3 isn't plain r²SCAN's, whose self-interaction tends to spread a carrier. The trapped hole's energy is taken from its orbital, as calculated in the same structure without that carrier. Not all of that study's levels are settled.", "At a charge of −4, its 7 nearest O (at first 2.04 to 2.21 Å away) move about 0.2 Å outwards. At a charge of −2, one O atom nearby moves 1.0 Å, and then has 1 O at 1.48 Å. At a charge of −1, with one unpaired electron and 92% of the atoms' spin on two O, one O atom nearby moves 1.1 Å, and then has 1 O at 1.33 Å. At a charge of 0, one O atom nearby moves 1.8 Å, and then has 2 O at 1.44 Å. At a charge of +3, with one unpaired electron and 85% of the atoms' spin on two O, one O atom nearby moves 2.7 Å, into the empty site, and then has 2 O at 1.30 to 1.38 Å, and 5 atoms have between them formed 3 O–O bonds of 1.30 to 1.46 Å.", "At a charge of +4 it can rearrange, but the best such structure that was found misses being stable by 0.00 eV where it comes nearest: one O atom nearby moves 1.8 Å, into the empty site, and then has 2 O at 1.36 to 1.45 Å, while 2 other O atoms move 1.1 to 1.5 Å, and 6 atoms have between them formed 4 O–O bonds of 1.36 to 1.46 Å.", "The defect's own relaxation in HSE06 gained 0.11 eV at +4, 0.11 eV at +3, 0.12 eV at +2, 0.26 eV at +1, 0.07 eV at 0, 0.06 eV at −1, 0.03 eV at −2, 0.02 eV at −3 and 0.01 eV at −4. With self-interaction taken out, the study in r²SCAN traps a hole 2.10 eV from the valence-band top, at a charge of −3. Methods can differ by half an eV or more on such a carrier, even on one structure.", "The following capture's numbers are only for information, and aren't settled, since one of its two states isn't counted as stable. At a charge of −2 the defect can capture an electron from the conduction-band bottom, which frees 3.85 eV. The atoms then move, by 6.1 amu^½ Å in mass-weighted distance, and give 4.26 eV to phonons, which is more than that, so it gives off no light. Of that relaxation, 0.27 eV is the correction for the cell's size, mostly for the ions' polarisation beyond it. The motion and its forces are only those within the cell. By the forces that set off that motion, the phonons' mean energy is 33 meV, and so the Huang–Rhys factor is 128. The two states' parabolas cross 0.01 eV up, which is the classical barrier to capture without light. Any error in HSE06's gap passes into these energies. This capture is at the level (−2/−3), 2.12 eV above the valence-band top and 3.85 eV below the conduction-band bottom. That isn't among the levels above, since the state at a charge of −3 misses being stable by 0.10 eV where it comes nearest. In that state, with one unpaired electron and 72% of the atoms' spin on one O, its 7 nearest O (at first 2.04 to 2.21 Å away) move about 0.25 Å outwards.", "HSE06 often makes so wide a gap too narrow, by a few tenths of an eV or, in the widest, by over 2 eV, so levels may lie further from one edge or both than is given, and one just inside the true gap may be missed.", "The remaining notes are on the crystal's structure and ground state.", "The crystal lies 15 meV per atom above another structure of this formula, a measured one (COD 1528988) in space group P2_1/c."]}, "run_times": {"this_property": ["Our DFT code, r²SCAN single point (24 atoms, 48 k-points): 27 s on 4 vCPUs (AMD EPYC 7R43).", "Our DFT code, HSE06 single point with band energies (24 atoms, 18 k-points, bands at 8 k-points): 4.3 min on 16 vCPUs (Intel Xeon).", "Our DFT code, r²SCAN single point with band energies (24 atoms, 64 k-points, bands at 4 k-points): 20 s on 4 vCPUs (AMD EPYC).", "Our DFT code, r²SCAN DFPT Γ-point phonons, permittivity and Born charges with their ground state (24 atoms, 48 k-points, further k-points of its own for the field's response): 2.5 min on 4 vCPUs (AMD EPYC 9R05).", "pydefect, finite-size charge corrections, 119 runs: 2 to 4 s each on 4 vCPUs, summing to 4.5 min.", "Its runs, timed or not, include those on the perfect crystal, and the semilocal search for the defect's structures."]}}